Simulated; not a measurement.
{"formula": "CaZn2Sb2", "space_group": "P-3m1", "property": "spin–orbit splittings at the band edges", "method": {"name": "r²SCAN with spin–orbit coupling", "program": "dft", "known_error": "In our tests on 11 semiconductors with no atom heavier than tellurium, r²SCAN's split-off energies were typically 5% under the measured ones (in Carrier and Wei, arXiv:cond-mat/0403409), while its gaps are usually too narrow, and its spin splittings have had only one test against measurement (Sakano et al., arXiv:1205.3005)."}, "notes": ["The bands, and so the gap, were made self-consistent with spin–orbit coupling, with no atom moved.", "The remaining notes are on the crystal's structure and ground state.", "With spin–orbit coupling a gap in r²SCAN+rVV10 is usually too narrow, so it needn't be nearer the real one than the gap without."], "caution": "The crystal's structure or ground state is in some doubt; see the notes after the results.", "values": {"r²SCAN_gap_without_the_coupling_eV": 0.16, "r²SCAN_gap_with_the_coupling_eV": 0.0}, "measured": ["Measured: band gap 0.26 eV (polycrystal, thermal gap from the Seebeck maximum)."], "structure": {"cell": {"a": 4.42, "c": 7.414}, "sites": [["Ca", "1a", 0, 0, 0], ["Zn", "2d", "1/3", "2/3", 0.3683], ["Sb", "2d", "1/3", "2/3", 0.7421]], "relaxed_in": "r²SCAN+rVV10", "starting_structure": "a measured one from the Crystallography Open Database"}, "ground_state": {"method": "r²SCAN+rVV10", "program": "dft", "energy_above_hull_meV_per_atom": 0, "magnetic_order": "none"}, "notes_on_the_results": {"notes": ["With the coupling any gap is under 0.05 eV in this functional, so there are no band edges to tell of.", "HSE06 with the coupling keeps a gap, of 0.26 eV.", "The remaining notes are on the crystal's structure and ground state.", "In r²SCAN+rVV10, a gap as narrow as this crystal's is often half the real one, or less."]}, "run_times": {"this_property": ["r²SCAN single point, 2 runs (5 atoms): 3 s (375 k-points) and 4 s (75 k-points) on 4 vCPUs.", "r²SCAN single point with band energies, 3 runs (5 atoms, 240 k-points): from 2 s (bands at 3 k-points) to 5 s (bands at 139 k-points) on 4 vCPUs (AMD EPYC), summing to 9 s.", "r²SCAN+SOC single point with band energies (5 atoms, 144 k-points, with a search for the band edges): 42 s on 16 vCPUs (Intel Xeon).", "Together these used 12 vCPU-minutes."]}}